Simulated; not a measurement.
{"material": "amorphous Ta₀.₈Hf₀.₂O₂.₀₆N₀.₂₃ on 4H-SiC", "family": "amorphous insulators on GaN and silicon carbide", "design": {"channel": "4H-SiC", "host": "Ta", "guest": "Hf", "share": 0.2, "nitrogen": 0.1}, "what": "band alignment of amorphous Ta₀.₈Hf₀.₂O₂.₀₆N₀.₂₃ on 4H-SiC(0001)", "method": "The line-up is the mean of 10 stacks in r²SCAN, and the insulator's edges are the median of 6 vibrating cells in dielectric-dependent PBE0. All were quenched with the learned potential PET-MAD. The channel's edges are HSE06's, with spin–orbit coupling. The code is our DFT code, but for the channel's lattice and spin–orbit shift and the permittivity, which are VASP's. The interfaces are abrupt, with no interlayer. A stack has a gap if r²SCAN gives it over 0.3 eV at its one k-point. The others are averaged in, and the barriers are unsound if they are the majority. The optical permittivity is from r²SCAN in VASP.", "check_against_measurements": {"summary": "Barriers for holes were compared with 18 photoemission values from three groups, mostly of simple oxides on GaN. A change of insulator within one group's values was 0.63 eV off, against 1.03 eV for predicting no change, but among the metal oxides alone it was hardly better than predicting no change. Barriers for electrons failed the same check (1.6 eV off, no better than no change), and oxynitrides, the interface's own dipole and the other properties are unchecked.", "properties": {"barrier for holes": {"bar": "missed, with an error in a change of 0.63 eV, where 0.5 was allowed and predicting no change gives 1.03", "least_change_taken_as_resolved": "0.65 eV"}}, "failed": {"barrier for electrons": "an error in a change of 1.63 eV, against a bar of 0.50 and 1.60 for predicting no change"}}, "known_limit": "Against 12 measured cases on GaN and SiC, ten of this method's conduction edges were within about 0.8 eV, as often high as low. MgO's was about 3 eV too low, and that of an oxide of Al and Ti 1.5 eV too high. So a change in the barrier for electrons between insulators was no better than predicting none.", "caveats": ["By our own rule, a cell is partly crystallised if its cations' strongest Bragg peak is over half a perfect crystal's. Glassy ones have 0.15 to 0.4 of it, and some lie between.", "The hybrid's gaps of these glasses can miss those of real films by about 2 eV either way. Silica's is 9.9 eV against a measured 8.9 (Afanas'ev and Stesmans, 2000), and MgO's barriers on GaN are 2.3 eV for holes and 0.1 for electrons, against a measured 1.2 and 2.8 (Supardan and colleagues, 2019)."], "percent_of_stacks_with_a_gap": 100.0, "channel_gap_ev": 3.137, "values": {"electron_barrier_ev": 0.329, "hole_barrier_ev": 1.596, "insulator_gap_ev": 5.062, "density_g_cm3": 7.377, "optical_permittivity": 4.13}, "standard_errors_of_sampling": {"electron_barrier_ev": 0.093, "hole_barrier_ev": 0.114, "insulator_gap_ev": 0.052, "density_g_cm3": 0.077, "optical_permittivity": 0.034}, "partly_crystallised_but_counted_with_the_rest": {"stacks": "0 of 10", "cells_of_the_glass": "0 of 6"}, "definitions": "The barrier for holes is the channel's valence edge less the insulator's, and that for electrons is the insulator's conduction edge less the channel's. By our own rule, the glass's valence edge passes over one filled level for every 20 anions, which in oxides usually puts it 0.2 to 0.7 eV under the highest, and with nitrogen can put it further. Its conduction edge passes over up to as many empty levels that are spread over fewer than ten atoms.", "run_times": ["r²SCAN and HSE06 on the channel's crystal in our DFT code (8 atoms): 8 s on 16 vCPUs (Intel Xeon).", "melt, quench and vibrations of the glass with PET-MAD, 6 runs (99 atoms): 874 to 940 s each on 4 vCPUs (Intel Xeon).", "r²SCAN relaxation of the glass in our DFT code, 6 runs (99 atoms): 133 to 1,050 s each on 16 vCPUs (AMD EPYC, Intel Xeon).", "levels of the glass in our DFT code, once with HSE06 and twice with dielectric-dependent PBE0, 6 runs (99 atoms): 275 to 479 s each on 16 vCPUs (AMD EPYC, Intel Xeon).", "melt and quench of the insulator on the channel with PET-MAD, 10 runs (278 atoms): 1,269 to 2,013 s each on 16 vCPUs (AMD EPYC).", "r²SCAN relaxation of the stack in our DFT code, 10 runs (374 atoms): 279 to 721 s each on 16 vCPUs (AMD EPYC, Intel Xeon)."]}